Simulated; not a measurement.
{"material": "amorphous Sn₀.₆Nb₀.₄O₁.₃₄N₀.₅₇ on Si", "family": "amorphous insulators on silicon, germanium and other cubic channels", "design": {"channel": "Si", "host": "Sn", "guest": "Nb", "share": 0.4, "nitrogen": 0.3}, "what": "one cell of amorphous Sn₀.₆Nb₀.₄O₁.₃₄N₀.₅₇", "formula": "Nb15Sn22N21O50", "method": "Quenched from the melt with the learned potential PET-MAD, which also gave the vibrations, and relaxed with its cell in r²SCAN (our DFT code). The gap with vibrations is from one snapshot, so its difference from the gap at rest is noisy. A gap is at Γ. It passes over one filled level for every 20 anions, and up to as many empty ones that are spread over fewer than ten atoms. The optical permittivity is from r²SCAN in VASP.", "check_against_measurements": {"summary": "This method failed its check, against internal photoemission from one group on 12 channels and photoemission from seven groups on silicon. Between channels, a change in the insulator's conduction edge over the channel's valence edge was 0.68 eV off (root mean square), where 0.5 was allowed and predicting no change gives 0.70. A change of insulator was 0.69 eV off for electrons, against 0.64, and 0.87 for holes, against 0.92. Without silica, both were about twice as far off as predicting no change. Against internal photoemission, the conduction edges of insulators other than silica lay 0.5 eV too low on silicon, on average, and 0.5 eV too high on germanium. Barriers for holes were 0.7 eV too high on average, and Al₂O₃'s and HfO₂'s on silicon 0.9 to 2.3 eV too high. Nine of the alloy channels weren't compared, SiGe among them. The channel's gap, which the barrier for electrons subtracts, is unchecked, as are the density, the permittivity and the bonds.", "properties": {}}, "caveats": ["By our own rule, a cell is partly crystallised if its cations' strongest Bragg peak is over half a perfect crystal's. Glassy ones have 0.15 to 0.4 of it, and some lie between.", "The hybrid's gaps of these glasses can miss those of real films by about 2 eV either way. Silica's is 9.9 eV against a measured 8.9 (Afanas'ev and Stesmans, 2000)."], "quench_ps": 15.3, "partly_crystallised": false, "density_g_cm3": 5.356, "optical_permittivity_zz": 5.259, "gap_ev": {"r2scan": 2.175, "hse06": 2.933, "dielectric_dependent_pbe0": 3.207, "dielectric_dependent_pbe0_with_vibrations": 2.964}, "cations": {"Nb": {"anions_around": 5.733, "median_bond_angstrom": 2.022}, "Sn": {"anions_around": 4.909, "median_bond_angstrom": 2.075}}, "largest_force_left_ev_angstrom": 0.027, "structure_from_learned_potential": {"lattice_angstrom": [[11.663, 0.0, 0.0], [0.0, 11.663, 0.0], [0.0, 0.0, 11.663]], "sites_fractional": [["Nb", 0.5521, 0.0267, 0.145], ["O", 0.0128, 0.8453, 0.0803], ["O", 0.6319, 0.8714, 0.3742], ["Nb", 0.9248, 0.2323, 0.7531], ["O", 0.0206, 0.3128, 0.6343], ["O", 0.0744, 0.0938, 0.4856], ["N", 0.6852, 0.5432, 0.1339], ["Sn", 0.6934, 0.0194, 0.4309], ["O", 0.4193, 0.6822, 0.7159], ["O", 0.9381, 0.0633, 0.0623], ["N", 0.2639, 0.2549, 0.4004], ["O", 0.066, 0.2053, 0.8253], ["O", 0.8847, 0.1068, 0.6829], ["N", 0.5595, 0.1503, 0.9963], ["Sn", 0.5159, 0.2542, 0.3275], ["Nb", 0.4277, 0.1126, 0.5718], ["Sn", 0.127, 0.8559, 0.2188], ["O", 0.4899, 0.9469, 0.004], ["Nb", 0.1662, 0.8033, 0.9406], ["Sn", 0.4152, 0.7848, 0.0716], ["O", 0.6253, 0.517, 0.6247], ["Nb", 0.6915, 0.192, 0.6283], ["Sn", 0.8998, 0.2311, 0.0638], ["O", 0.3931, 0.6101, 0.1364], ["O", 0.626, 0.3739, 0.8075], ["O", 0.3818, 0.9495, 0.6453], ["O", 0.8238, 0.7163, 0.4237], ["Sn", 0.2937, 0.5783, 0.7885], ["N", 0.0597, 0.8212, 0.533], ["O", 0.5696, 0.7268, 0.0174], ["N", 0.2416, 0.8246, 0.0865], ["N", 0.3938, 0.7602, 0.5027], ["Sn", 0.7499, 0.4826, 0.7406], ["Nb", 0.2579, 0.4992, 0.1489], ["N", 0.4216, 0.1662, 0.1946], ["Sn", 0.0479, 0.5629, 0.3526], ["N", 0.5417, 0.2518, 0.5973], ["N", 0.8968, 0.5299, 0.0767], ["N", 0.5826, 0.6298, 0.3388], ["Sn", 0.304, 0.0662, 0.7924], ["Nb", 0.9887, 0.6594, 0.0652], ["N", 0.1975, 0.9306, 0.8241], ["Nb", 0.7088, 0.7383, 0.322], ["Sn", 0.4955, 0.4044, 0.6674], ["Sn", 0.1208, 0.0818, 0.0205], ["Sn", 0.2149, 0.735, 0.5191], ["O", 0.8393, 0.9481, 0.4897], ["Nb", 0.0602, 0.4834, 0.6623], ["N", 0.1573, 0.4581, 0.8032], ["N", 0.4637, 0.8938, 0.2081], ["Sn", 0.1723, 0.3231, 0.9104], ["Sn", 0.5227, 0.624, 0.5038], ["Nb", 0.7101, 0.6548, 0.0147], ["O", 0.5198, 0.3789, 0.057], ["Sn", 0.4034, 0.2481, 0.0383], ["O", 0.1758, 0.4068, 0.5353], ["O", 0.6209, 0.3815, 0.2956], ["O", 0.5588, 0.8796, 0.7963], ["O", 0.0541, 0.6882, 0.9155], ["O", 0.7553, 0.1706, 0.4816], ["N", 0.4131, 0.4896, 0.529], ["O", 0.6823, 0.1234, 0.7776], ["O", 0.735, 0.9625, 0.9346], ["O", 0.4687, 0.0974, 0.7769], ["N", 0.2854, 0.1681, 0.6504], ["O", 0.1406, 0.5758, 0.0783], ["N", 0.2792, 0.3813, 0.0448], ["N", 0.3819, 0.0401, 0.4231], ["O", 0.708, 0.9944, 0.153], ["O", 0.8838, 0.5146, 0.3226], ["Sn", 0.9024, 0.7175, 0.5898], ["N", 0.3741, 0.2652, 0.4525], ["O", 0.6052, 0.7571, 0.5841], ["Sn", 0.8392, 0.9113, 0.0636], ["O", 0.6024, 0.1037, 0.3089], ["O", 0.7902, 0.3186, 0.6696], ["O", 0.2173, 0.6, 0.4098], ["O", 0.3027, 0.7037, 0.9062], ["O", 0.398, 0.443, 0.7969], ["O", 0.0713, 0.2503, 0.0418], ["O", 0.1832, 0.6298, 0.6613], ["O", 0.8486, 0.7476, 0.985], ["O", 0.0079, 0.5789, 0.5199], ["O", 0.0393, 0.6921, 0.2344], ["O", 0.1586, 0.447, 0.2784], ["O", 0.8371, 0.2626, 0.9009], ["Nb", 0.2952, 0.4365, 0.424], ["Sn", 0.2834, 0.1127, 0.2934], ["O", 0.1713, 0.0389, 0.1856], ["N", 0.1033, 0.9571, 0.8922], ["O", 0.9982, 0.9309, 0.3059], ["N", 0.9196, 0.5086, 0.7284], ["Nb", 0.8186, 0.4443, 0.1968], ["O", 0.9203, 0.3158, 0.2113], ["Sn", 0.408, 0.8739, 0.3706], ["Nb", 0.482, 0.8185, 0.6688], ["Sn", 0.6482, 0.3009, 0.9599], ["Nb", 0.5978, 0.0208, 0.8734], ["N", 0.2707, 0.1674, 0.9397], ["O", 0.5917, 0.0374, 0.5701], ["O", 0.3829, 0.4344, 0.2732], ["O", 0.2318, 0.846, 0.3553], ["Nb", 0.9962, 0.9546, 0.4623], ["O", 0.7685, 0.7739, 0.1756], ["O", 0.7096, 0.5816, 0.8753], ["Sn", 0.1548, 0.2287, 0.5537], ["Sn", 0.5316, 0.5083, 0.2063], ["O", 0.7459, 0.3046, 0.098]]}, "structure_after_r2scan": {"lattice_angstrom": [[11.624, 0.121, -0.304], [0.121, 11.402, 0.065], [-0.304, 0.065, 11.938]], "sites_fractional": [["Nb", 0.5511, 0.0288, 0.1556], ["O", 0.0125, 0.8546, 0.0826], ["O", 0.6211, 0.8428, 0.3914], ["Nb", 0.9315, 0.2317, 0.7373], ["O", 0.0099, 0.3219, 0.6196], ["O", 0.0439, 0.1079, 0.4898], ["N", 0.6879, 0.5776, 0.1695], ["Sn", 0.6806, 0.9932, 0.4512], ["O", 0.4176, 0.6787, 0.7209], ["O", 0.9334, 0.071, 0.0448], ["N", 0.2512, 0.2437, 0.4038], ["O", 0.08, 0.2003, 0.8], ["O", 0.8661, 0.102, 0.6845], ["N", 0.549, 0.1614, 0.9958], ["Sn", 0.5926, 0.254, 0.3768], ["Nb", 0.4184, 0.112, 0.5786], ["Sn", 0.1348, 0.8648, 0.2159], ["O", 0.4891, 0.9512, 0.0118], ["Nb", 0.1586, 0.8061, 0.943], ["Sn", 0.4176, 0.7815, 0.0717], ["O", 0.6256, 0.5145, 0.6367], ["Nb", 0.687, 0.1762, 0.6465], ["Sn", 0.9014, 0.2435, 0.0377], ["O", 0.3968, 0.6095, 0.1405], ["O", 0.6245, 0.3761, 0.811], ["O", 0.3721, 0.9451, 0.6472], ["O", 0.822, 0.7018, 0.3952], ["Sn", 0.2911, 0.5809, 0.7894], ["N", 0.0703, 0.8319, 0.5191], ["O", 0.5662, 0.719, 0.0091], ["N", 0.2448, 0.8293, 0.0846], ["N", 0.4006, 0.759, 0.5066], ["Sn", 0.7554, 0.4783, 0.7538], ["Nb", 0.2646, 0.4983, 0.1483], ["N", 0.4254, 0.1525, 0.1903], ["Sn", 0.0634, 0.5634, 0.3517], ["N", 0.5359, 0.244, 0.6135], ["N", 0.8902, 0.5468, 0.0939], ["N", 0.5757, 0.6131, 0.352], ["Sn", 0.2875, 0.0653, 0.7872], ["Nb", 0.987, 0.6676, 0.0713], ["N", 0.1834, 0.9282, 0.8208], ["Nb", 0.6979, 0.7207, 0.3017], ["Sn", 0.4939, 0.4036, 0.6759], ["Sn", 0.1229, 0.079, 0.0186], ["Sn", 0.2235, 0.7393, 0.5162], ["O", 0.8395, 0.9308, 0.4816], ["Nb", 0.0557, 0.4927, 0.6492], ["N", 0.1554, 0.46, 0.7912], ["N", 0.4801, 0.878, 0.2102], ["Sn", 0.1721, 0.3233, 0.9002], ["Sn", 0.5277, 0.6192, 0.5126], ["Nb", 0.7154, 0.6577, 0.0259], ["O", 0.5131, 0.3907, 0.0742], ["Sn", 0.3939, 0.242, 0.046], ["O", 0.1663, 0.4132, 0.5194], ["O", 0.6787, 0.3768, 0.2701], ["O", 0.5452, 0.8761, 0.8084], ["O", 0.0477, 0.6895, 0.9204], ["O", 0.7288, 0.1616, 0.4838], ["N", 0.4147, 0.4836, 0.534], ["O", 0.6707, 0.1285, 0.7943], ["O", 0.7258, 0.9611, 0.9336], ["O", 0.4553, 0.0955, 0.7777], ["N", 0.2701, 0.1604, 0.6423], ["O", 0.143, 0.5807, 0.0851], ["N", 0.2763, 0.3818, 0.0387], ["N", 0.3961, 0.0327, 0.4296], ["O", 0.7117, 0.0236, 0.1422], ["O", 0.9133, 0.4859, 0.3276], ["Sn", 0.8981, 0.7285, 0.5659], ["N", 0.356, 0.26, 0.4689], ["O", 0.6081, 0.7522, 0.602], ["Sn", 0.8332, 0.924, 0.065], ["O", 0.6033, 0.0742, 0.3169], ["O", 0.779, 0.3153, 0.6682], ["O", 0.2245, 0.6067, 0.4078], ["O", 0.2975, 0.7024, 0.9092], ["O", 0.3962, 0.4385, 0.8008], ["O", 0.0715, 0.2545, 0.0232], ["O", 0.1862, 0.6348, 0.6549], ["O", 0.8452, 0.7567, 0.9901], ["O", 0.0121, 0.5923, 0.5101], ["O", 0.0426, 0.6975, 0.2374], ["O", 0.1701, 0.4473, 0.2752], ["O", 0.8724, 0.2874, 0.8739], ["Nb", 0.304, 0.4228, 0.422], ["Sn", 0.3023, 0.1135, 0.2961], ["O", 0.178, 0.0478, 0.1865], ["N", 0.0914, 0.9609, 0.8824], ["O", 0.0042, 0.9425, 0.2967], ["N", 0.9151, 0.5198, 0.7089], ["Nb", 0.8219, 0.4354, 0.2078], ["O", 0.9162, 0.299, 0.1945], ["Sn", 0.424, 0.8644, 0.37], ["Nb", 0.4812, 0.8157, 0.6743], ["Sn", 0.6191, 0.3196, 0.9655], ["Nb", 0.5814, 0.0198, 0.8819], ["N", 0.2685, 0.1638, 0.9358], ["O", 0.5941, 0.0187, 0.5908], ["O", 0.3882, 0.4331, 0.2771], ["O", 0.2447, 0.8506, 0.3479], ["Nb", 0.9934, 0.9603, 0.4487], ["O", 0.7538, 0.7943, 0.1674], ["O", 0.7233, 0.5636, 0.8987], ["Sn", 0.1429, 0.236, 0.5429], ["Sn", 0.5388, 0.4995, 0.217], ["O", 0.7601, 0.344, 0.0532]]}, "run_times": ["r²SCAN and HSE06 on the channel's crystal in our DFT code (8 atoms): 26 s on 16 vCPUs (Intel Xeon).", "melt, quench and vibrations of the glass with PET-MAD, 6 runs (108 atoms): 4,852 to 5,040 s each on 4 vCPUs (AMD EPYC).", "r²SCAN relaxation of the glass in our DFT code, 5 runs (108 atoms): 619 to 843 s each on 16 vCPUs (AMD EPYC, Intel Xeon).", "levels of the glass in our DFT code, once with HSE06 and twice with dielectric-dependent PBE0, 5 runs (108 atoms): 309 to 1,122 s each on 16 vCPUs (AMD EPYC, Intel Xeon).", "r²SCAN relaxation of the glass in our DFT code, with no result: 568 s on 16 vCPUs (AMD EPYC).", "melt and quench of the insulator on the channel with PET-MAD, 10 runs (224 atoms): 521 to 1,847 s each on 16 vCPUs (AMD EPYC, Intel Xeon).", "r²SCAN relaxation of the stack in our DFT code, 10 runs (224 atoms): 160 to 383 s each on 16 vCPUs (AMD EPYC, Intel Xeon)."]}